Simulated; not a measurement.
{"formula": "Na3Li(NO3)4", "space_group": "R32", "property": "orbital make-up of the electronic states", "method": {"name": "r²SCAN, with Löwdin's projections of the states", "program": "our DFT code", "known_error": "In our tests on 61 crystals, our DFT code and VASP agreed within 0.05 eV on a centre and 1 point on a share nine times in ten, but another choice of orbitals often changes a share by 10 to 60% of itself, and typically moves a centre by 0.1 eV, or by 0.3 for an early metal's d and 0.7 for a metal's p."}, "notes": ["Our DFT code projects the states on free atoms' orbitals, made orthogonal by Löwdin's method, and our own script averages over energy, so counts and shares are approximate.", "A shell's centre is the mean energy of the middle 80% of its filled states, over all its element's atoms, and its marks are the means around their 10% and 90% points. Its count includes its share of the bonds, so a formally empty shell has one too.", "What a shell has below the lowest energy that is counted, as in the 2s bands of N, O and F, is left out, so its count can be short.", "Energies are from the valence-band top, and states are counted down to −12 eV. A shell may have gaps between its marks, so its centre is a mean and needn't be a level. Weight in a distant band can pull a mark far out, and the centre too.", "The shares of the highest filled and the lowest empty state are means over any states that are degenerate with them. Those within 0.3 eV can differ, since a flatter band nearby can outweigh that state.", "The rest of the states lies in shells that aren't named, such as most elements' outer s, or in no orbital, as between the atoms. Most metals' empty p shells aren't projected on, so their neighbours' counts and shares take in part of that weight.", "The remaining notes are on the crystal's structure and ground state.", "The gap in r²SCAN is typically 20 to 30% too narrow, by our tests."], "values": {"filled_shells": {"N 2p": {"electrons_per_atom": 1.8, "centre_eV": -7.68, "lower_mark_eV": -8.1, "upper_mark_eV": -7.1}, "O 2p": {"electrons_per_atom": 4.5, "centre_eV": -3.02, "lower_mark_eV": -8.1, "upper_mark_eV": -0.3}}, "shares_within_0.3_eV_of_the_valence_band_top_percent": {"O 2p": 99, "the rest": 1}, "shares_within_0.3_eV_of_the_conduction_band_bottom_percent": {"O 2p": 51, "N 2p": 39, "the rest": 10}, "shares_of_the_highest_filled_state_percent": {"O 2p": 100}, "shares_of_the_lowest_empty_state_percent": {"O 2p": 49, "N 2p": 40, "the rest": 11}}, "structure": {"cell": {"a": 10.077, "c": 8.317}, "sites": [["Na", "9d", 0.5102, 0, 0], ["Li", "3a", 0, 0, 0], ["N", "3b", 0, 0, 0.5], ["N", "9e", 0.4879, 0, 0.5], ["O", "9e", 0.6112, 0, 0.5], ["O", "9e", 0.8761, 0, 0.5], ["O", "18f", 0.0301, 0.2085, 0.836]], "relaxed_in": "r²SCAN", "starting_structure": "a calculated one from the Alexandria database"}, "ground_state": {"method": "r²SCAN", "program": "our DFT code", "energy_above_hull_meV_per_atom": 36, "magnetic_order": "none"}, "run_times": {"this_property": ["Our DFT code, r²SCAN single point with density of states (20 atoms, 4×4×4 k-mesh, 9×9×9 k-mesh for the density of states): 33 s on 16 vCPUs (Intel Xeon)."]}}